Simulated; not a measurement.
{"material": "amorphous Si₁₅Sn₉Se₇₆", "family": "selector and phase-change alloys", "design": {"base": "Se", "second": "Si", "second_percent": 15, "third": "Sn", "third_percent": 9, "fourth": null, "fourth_percent": 0}, "nominal_atomic_percent": {"Se": 76.0, "Si": 15.0, "Sn": 9.0}, "method": "One cell of this glass, which learned potentials quenched from the melt and DFT then relaxed. One cell's values scatter about the glass's. The melts were cooled under a load, which was chosen to bring six trial glasses near their measured densities. So fast a quench leaves more disorder than a real glass has, and the composition may really crystallise or unmix. The cells were relaxed in r²SCAN+rVV10 at one k-point, without spin, first by VASP and then more tightly by our DFT code, which moved this cell's atoms by up to 0.95 Å. The density, the neighbours, the spectrum and HSE06's levels are our DFT code's, of the cells as it left them. The moduli, the formation energy and any dielectric constant are VASP's, of the cells as VASP had left them. A cell counts as relaxed if no force is over 0.15 eV/Å. A learned potential proposes how the ions follow a strain or a field, and directions in which it slides are pinned. That can leave one cell's modulus a fifth too high. The moduli are Voigt's averages, an upper bound. Neighbours are counted within 0.4 Å of the sum of their covalent radii but not across four-membered rings, and their means are over the atoms. The mean bond length averages each kind of bond's median. The formation energy is from the elements' crystals and molecules, whose runs had their own cutoff and k-meshes, with no correction. The electrons' responses are plain r²SCAN's. The spectrum is our DFT code's, of independent electrons on a 2×2×2 mesh, with the empty bands raised by HSE06's shift. Tauc's line is fitted where α is 100,000 to 400,000 per cm. The index is at 1550 nm, from that spectrum alone. The index leaves out the defects' absorption, below the Tauc gap or under 0.25 eV in r²SCAN. From that cut up to the foot of the range of Tauc's fit, or to 0.2 eV above the cut if that is higher, ε₂ is capped by a curve of Tauc's form, (1 − cut/E)², which is scaled to meet the spectrum there, so that ε₂ falls to zero with no step. That shape is a choice. The cut, and the share of ε₂ that the cap keeps, are the whole glass's. A nearly gapless cell's index can be a fifth from the others'.", "check_against_measurements": {"summary": "Against measurements on chalcogenide films and glasses, this method's mean error, and its root-mean-square error in a change, were: density 3% low and 4% (32 cases, and 1 with no value); Young's modulus 14% low and 20% (32 cases); index 7% high and 11% (18 cases); dielectric constant κ 4% high and 24% (8 cases, and 2 with no value); Tauc gap 22% low and 29% (27 cases). Over amorphous materials of all sorts, they were 1% high and 2% for 50 bond lengths, and 1% high and 13% for 53 coordination numbers. Between like materials the Tauc gap did no better than predicting no change. There were too few cases to judge dielectric constant κ. No formation energy or thermal conductivity was compared. The check didn't have the cap on the spectrum, or our DFT code's relaxation, spectra and levels, so the errors with those are untested.", "properties": {"density": {"bar": "met", "least_change_taken_as_resolved": "10%"}, "Young's modulus": {"bar": "missed, with an error in a change of 20%, against a bar of 13% and 44% for predicting no change", "least_change_taken_as_resolved": "22%"}, "refractive index": {"bar": "missed, with an error in a change of 11%, against a bar of 3.5% and 22% for predicting no change", "least_change_taken_as_resolved": "13%"}, "mean bond length": {"bar": "missed, with an error in a change of 2.7% among films, against a bar of 2% and 22% for predicting no change", "least_change_taken_as_resolved": "4%"}, "mean coordination number": {"bar": "missed, with an error in a change of 13% (15% among films), against a bar of 10% and 69% for predicting no change", "least_change_taken_as_resolved": "17%"}}, "failed": {"Tauc gap, between like materials": "an error in a change of 29%, against a bar of 9% and 24% for predicting no change"}}, "atoms_in_the_cell": {"Se": 76, "Si": 15, "Sn": 9}, "density_g_per_cm3": 4.131, "youngs_modulus_gpa": null, "mean_coordination": 2.52, "mean_bond_length_angstrom": 2.388, "formation_energy_ev_per_atom": -0.244, "refractive_index": 2.487, "tauc_gap_ev": null, "bulk_modulus_gpa": null, "shear_modulus_gpa": null, "hse06_gap_between_levels_at_gamma_ev": 1.329, "failures": ["It gave no response to a field. As VASP had left it, its gap in r²SCAN is under 0.25 eV, which is too narrow for a finite field."], "structure_from_the_learned_potential": {"cubic_cell_side_angstrom": 14.383, "positions_angstrom": {"Se": [[10.541, 3.05, 5.562], [7.996, 0.596, 5.437], [0.573, 0.57, 5.952], [8.356, 2.966, 5.056], [2.617, 0.173, 3.185], [3.418, 10.16, 5.929], [4.265, 11.323, 4.078], [3.365, 7.215, 3.741], [6.08, 0.849, 11.84], [10.127, 1.12, 1.48], [11.089, 7.774, 8.764], [8.274, 3.08, 8.476], [6.334, 4.625, 10.853], [2.741, 11.795, 7.423], [10.498, 3.114, 8.081], [3.328, 6.548, 10.518], [12.019, 7.594, 0.467], [13.316, 9.34, 11.259], [12.19, 3.862, 13.934], [11.547, 13.69, 4.535], [13.221, 12.124, 8.306], [5.81, 12.112, 8.99], [4.418, 0.966, 6.502], [9.451, 8.163, 2.783], [8.271, 0.039, 9.396], [4.052, 3.545, 2.959], [12.339, 11.301, 12.128], [1.664, 0.149, 8.927], [13.578, 5.017, 9.047], [8.947, 9.978, 14.129], [5.953, 13.932, 1.159], [1.928, 0.1, 11.285], [3.842, 6.083, 0.272], [6.741, 3.103, 0.466], [9.703, 2.367, 12.038], [7.808, 5.32, 9.193], [9.278, 13.315, 12.888], [9.108, 6.227, 13.486], [10.487, 4.774, 2.431], [3.15, 3.403, 9.065], [3.002, 4.181, 11.231], [12.688, 6.379, 5.741], [6.121, 7.987, 12.467], [2.688, 12.02, 0.856], [0.266, 6.124, 12.746], [6.835, 11.846, 6.915], [10.386, 13.43, 9.035], [1.169, 3.771, 5.63], [11.689, 7.716, 11.078], [6.296, 8.723, 4.827], [13.326, 8.352, 4.659], [2.508, 9.807, 12.364], [1.962, 7.347, 7.073], [1.143, 8.571, 1.089], [12.783, 0.482, 10.895], [5.989, 7.96, 8.744], [5.959, 9.555, 1.491], [3.332, 9.483, 10.215], [0.462, 5.327, 2.061], [8.908, 10.777, 7.192], [8.923, 6.521, 6.026], [3.368, 1.432, 14.159], [8.716, 9.65, 10.663], [0.301, 8.508, 8.269], [13.272, 2.092, 2.712], [13.261, 13.269, 1.201], [0.297, 1.72, 11.688], [13.082, 1.257, 7.211], [12.014, 11.26, 1.219], [5.823, 11.578, 12.633], [11.837, 9.953, 5.55], [5.848, 0.406, 4.692], [0.468, 11.35, 3.931], [8.415, 11.667, 3.221], [6.87, 5.705, 2.798], [5.078, 5.152, 6.132]], "Si": [[6.676, 9.777, 13.697], [14.155, 6.81, 0.452], [13.744, 14.27, 8.911], [11.499, 2.936, 1.539], [2.292, 6.696, 1.823], [13.045, 6.939, 7.949], [11.968, 0.228, 2.514], [10.909, 5.588, 0.336], [8.172, 9.848, 1.869], [2.402, 12.251, 3.129], [8.365, 0.568, 11.633], [7.858, 7.26, 4.138], [3.662, 14.069, 1.203], [4.882, 5.478, 3.878], [5.67, 1.273, 14.045]], "Sn": [[0.498, 12.383, 6.299], [10.046, 11.731, 11.012], [10.927, 11.383, 3.576], [2.546, 7.303, 12.816], [7.947, 4.045, 12.776], [7.654, 8.556, 6.984], [6.017, 9.923, 10.568], [1.461, 4.943, 7.879], [3.622, 3.159, 5.444]]}}, "structure_relaxed_by_dft": {"cubic_cell_side_angstrom": 14.44, "positions_angstrom": {"Se": [[10.731, 2.919, 5.628], [8.138, 0.428, 5.253], [0.429, 0.235, 5.985], [8.626, 2.768, 4.824], [2.694, 0.216, 3.184], [3.02, 9.994, 5.863], [4.149, 11.662, 4.639], [3.327, 7.206, 3.685], [6.052, 1.056, 11.84], [10.257, 1.155, 1.318], [11.077, 7.693, 8.859], [8.257, 2.78, 8.414], [6.401, 4.679, 10.877], [1.875, 11.227, 7.458], [10.425, 3.342, 8.086], [3.411, 6.389, 10.506], [12.078, 7.675, 0.456], [13.204, 9.465, 11.284], [12.219, 3.966, 13.932], [11.577, 13.874, 4.431], [12.928, 12.293, 8.614], [6.367, 12.246, 9.332], [4.606, 0.936, 6.559], [9.48, 8.201, 2.976], [8.117, 0.471, 9.081], [4.106, 3.495, 3.004], [12.136, 11.404, 12.101], [1.689, 14.218, 9.159], [13.44, 4.734, 8.91], [8.96, 10.09, 14.344], [6.101, 14.152, 1.172], [1.991, 0.434, 11.44], [3.841, 6.014, 0.203], [6.848, 3.189, 0.462], [9.702, 2.518, 11.96], [7.91, 6.155, 9.808], [9.205, 13.528, 12.554], [9.141, 6.353, 13.539], [10.493, 4.817, 2.396], [3.141, 3.243, 9.041], [3.103, 4.096, 11.216], [12.637, 6.6, 5.76], [6.167, 8.069, 12.703], [2.988, 12.063, 0.933], [0.234, 6.157, 12.686], [6.938, 11.665, 7.155], [10.701, 13.352, 8.684], [1.227, 3.528, 5.629], [11.697, 7.705, 11.155], [6.285, 8.688, 5.046], [13.648, 8.506, 4.88], [2.559, 9.742, 12.318], [1.831, 7.122, 7.18], [1.192, 8.584, 0.945], [12.92, 0.648, 11.097], [6.293, 7.687, 8.954], [5.992, 9.661, 1.719], [3.521, 9.588, 10.208], [0.436, 5.375, 1.973], [9.054, 10.605, 7.216], [8.854, 6.239, 5.98], [3.438, 1.483, 14.236], [8.784, 9.669, 10.883], [0.284, 8.222, 8.587], [13.329, 2.23, 2.701], [13.378, 13.408, 1.124], [0.348, 2.088, 11.493], [13.225, 1.192, 7.341], [11.877, 11.607, 1.012], [5.828, 11.669, 12.901], [12.166, 10.24, 5.586], [5.936, 0.371, 4.653], [0.522, 11.384, 3.602], [8.496, 11.721, 3.382], [6.825, 5.784, 2.756], [5.044, 5.2, 6.14]], "Si": [[6.67, 9.867, 13.971], [14.202, 6.849, 0.349], [13.845, 14.372, 9.141], [11.556, 3.025, 1.481], [2.301, 6.698, 1.735], [13.023, 6.815, 8.043], [12.092, 0.346, 2.404], [10.944, 5.677, 0.32], [8.227, 9.9, 2.032], [2.512, 12.351, 3.174], [8.31, 0.809, 11.394], [7.807, 7.227, 4.195], [3.804, 14.183, 1.23], [4.858, 5.477, 3.876], [5.745, 1.386, 14.079]], "Sn": [[14.314, 12.112, 6.046], [9.959, 11.877, 10.754], [11.041, 11.574, 3.469], [2.564, 7.236, 12.763], [7.976, 4.186, 12.831], [7.869, 8.354, 7.026], [6.118, 10.035, 10.869], [1.351, 4.691, 7.892], [3.731, 3.089, 5.504]]}}, "structure_as_vasp_had_left_it": {"cubic_cell_side_angstrom": 14.429, "positions_angstrom": {"Se": [[10.594, 3.016, 5.457], [8.052, 0.481, 5.389], [0.539, 0.562, 5.895], [8.424, 2.836, 4.899], [2.602, 0.164, 3.253], [3.232, 10.154, 5.924], [4.196, 11.29, 4.108], [3.408, 7.16, 3.753], [5.984, 0.943, 11.894], [10.146, 1.113, 1.469], [11.119, 7.615, 8.809], [8.364, 3.127, 8.399], [6.309, 4.574, 10.86], [2.605, 11.827, 7.42], [10.573, 3.307, 7.966], [3.367, 6.48, 10.575], [12.092, 7.601, 0.473], [13.232, 9.587, 11.027], [12.26, 3.845, 13.978], [11.529, 13.72, 4.564], [13.122, 12.299, 8.355], [6.094, 12.181, 9.293], [4.508, 0.943, 6.639], [9.502, 8.21, 2.841], [8.076, 0.229, 9.308], [4.201, 3.461, 3.042], [12.181, 11.415, 12.073], [1.659, 0.213, 8.928], [13.694, 4.925, 9.057], [8.972, 10.062, 14.233], [5.937, 14.072, 1.185], [1.909, 0.485, 11.277], [3.889, 5.987, 0.28], [6.765, 3.161, 0.464], [9.659, 2.425, 12.023], [7.785, 5.404, 9.278], [9.127, 13.411, 12.791], [9.209, 6.262, 13.465], [10.496, 4.776, 2.395], [3.36, 3.465, 9.067], [2.973, 4.149, 11.262], [12.752, 6.365, 5.758], [6.222, 7.932, 12.572], [2.683, 12.121, 0.867], [0.283, 6.202, 12.743], [6.761, 11.691, 7.129], [10.156, 13.627, 8.897], [1.284, 3.802, 5.637], [11.84, 7.719, 11.066], [6.318, 8.697, 4.964], [13.418, 8.385, 4.764], [2.723, 9.797, 12.338], [1.943, 7.344, 7.107], [1.231, 8.537, 1.068], [12.822, 0.641, 10.894], [6.219, 7.778, 8.858], [5.994, 9.54, 1.572], [3.407, 9.402, 10.187], [0.478, 5.307, 2.033], [8.945, 10.754, 7.192], [9.008, 6.442, 5.998], [3.325, 1.504, 14.25], [8.805, 9.652, 10.802], [0.288, 8.468, 8.36], [13.27, 2.08, 2.762], [13.248, 13.27, 1.246], [0.224, 2.08, 11.475], [13.144, 1.345, 7.169], [11.988, 11.276, 1.276], [5.815, 11.519, 12.758], [11.944, 9.995, 5.652], [5.855, 0.282, 4.792], [0.422, 11.385, 3.931], [8.434, 11.722, 3.272], [6.933, 5.733, 2.815], [5.156, 5.154, 6.184]], "Si": [[6.716, 9.747, 13.838], [14.228, 6.812, 0.437], [13.772, 0.012, 8.916], [11.527, 2.928, 1.538], [2.345, 6.64, 1.834], [13.116, 6.862, 7.981], [11.965, 0.213, 2.538], [10.982, 5.585, 0.309], [8.211, 9.899, 1.934], [2.369, 12.283, 3.152], [8.258, 0.688, 11.61], [7.895, 7.278, 4.177], [3.639, 14.176, 1.247], [4.959, 5.445, 3.924], [5.627, 1.354, 14.116]], "Sn": [[0.349, 12.447, 6.317], [9.939, 11.894, 10.896], [10.958, 11.387, 3.653], [2.61, 7.27, 12.889], [7.94, 4.13, 12.813], [7.812, 8.474, 7.028], [6.157, 9.86, 10.695], [1.552, 4.921, 7.917], [3.723, 3.116, 5.529]]}}, "notes_on_the_results": {"why_null": "Values of tauc_gap_ev that aren't known to be sound are left out. Values of youngs_modulus_gpa, bulk_modulus_gpa and shear_modulus_gpa that aren't known to be sound are left out."}, "run_times": ["melt and quench on a learned NEP in LAMMPS, and an anneal on PET-MAD-S 1.6, 6 runs (100 atoms): 787 to 1,818 s each on 4 vCPUs (AMD EPYC, Intel Xeon).", "r²SCAN+rVV10 relaxation in our DFT code, 6 runs (100 atoms): 83 to 267 s each on 8 vCPUs (AMD EPYC, Intel Xeon).", "r²SCAN optical spectrum and HSE06 levels in our DFT code, 6 runs (100 atoms): 111 to 472 s each on 16 vCPUs (AMD EPYC, Intel Xeon)."]}